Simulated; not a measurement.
{"formula": "CsSn2VBr8", "space_group": "P-1", "property": "band gap", "method": {"name": "HSE06, without phonons or spin–orbit coupling, but for the values that name the coupling", "program": "dft", "known_error": "In our tests on 44 magnetic insulators of 3d metals, HSE06 missed the measured gap, mostly an edge of absorption, by 0.7 eV on average, and was usually too wide."}, "notes": ["The least direct gap is taken within one spin.", "HSE06 can hold up moments and open a false gap in a compound that is really a metal, as many with one d electron or a mixed valence are.", "That is with the moments along c, and is only an estimate, since a magnet's band edges may be other states in the two methods.", "Coordinates of k are in the reciprocal axes of the conventional cell.", "The remaining notes are on the crystal's structure and ground state.", "r²SCAN+U+rVV10 can choose the wrong magnetic order, or give one to a crystal that really has none."], "caution": "The crystal's structure or ground state is in some doubt; see the notes after the results.", "structure": {"cell": {"a": 7.165, "b": 6.906, "c": 8.45, "alpha": 72.85, "beta": 88.9, "gamma": 90.33}, "sites": [["Cs", "1a", 0, 0, 0], ["Sn", "2i", 0.4439, 0.4873, 0.2589], ["V", "1g", 0, 0.5, 0.5], ["Br", "2i", 0.0578, 0.4144, 0.2218], ["Br", "2i", 0.246, 0.778, 0.4043], ["Br", "2i", 0.248, 0.2476, 0.6277], ["Br", "2i", 0.46, 0.7741, 0.9544]], "relaxed_in": "r²SCAN+U+rVV10 (U = 1 eV on V)", "starting_structure": "a calculated one from the Alexandria database"}, "values": {"band_gap_eV": 1.85, "gap_type": "indirect", "valence_top_at": "zone-boundary point k = (0.5, 0, 0.5)", "conduction_bottom_at": "Γ", "least_direct_gap_eV": 2.02, "least_direct_gap_at": "zone-boundary point k = (0.5, 0.5, 0.5)", "band_gap_with_spin_orbit_eV": 1.84, "sizes_of_the_largest_moments_within_atomic_spheres_μB": {"V": 1.84}}, "ground_state": {"method": "r²SCAN+U+rVV10", "program": "dft", "energy_above_hull_meV_per_atom": 43, "band_gap_eV": 0.95, "band_gap_with_spin_orbit_eV": 0.93, "magnetic_order": "ferromagnetic", "kind_of_order_is_decided_in_this_method": false}, "notes_on_the_results": {"notes": ["Both edges belong to the majority spin.", "The gap with spin–orbit coupling is HSE06's, less the 0.01 eV that the coupling takes from the gap in r²SCAN+U+rVV10 on this structure.", "The remaining notes are on the crystal's structure and ground state.", "The magnetic order is undecided, since the lowest states are too close to rank with confidence.", "The gap depends on the order: in r²SCAN+U+rVV10 and on the same k-points, another state, with opposed spins and no net moment, has a gap that is 0.12 eV wider."]}, "run_times": {"this_property": ["HSE06 single point with band energies (12 atoms, 3×3×3 k-mesh, bands at 10 k-points, spin-polarised): 78 s on 16 vCPUs (Intel Xeon)."]}}